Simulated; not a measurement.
{"material": "Sn(100) on TiO₂(001) (anatase structure)", "family": "metal films on oxides and halides", "design": {"metal": "Sn(100)", "substrate": "anatase(001)"}, "interface": "Sn(100) on TiO₂(001) (anatase structure)", "metal_structure": "β-tin", "model": "A clean film on a clean face, at 0 K. It is strained to a common cell with at least six of its atoms to a layer, and never to a smaller one or a multiple of that, even where the two lattices match, so it usually meets the face at many different sites. The work of adhesion is the work to part them, or twice the metal's surface energy if that is less. The contact angle follows from it by the Young–Dupré equation.", "method": "r²SCAN+rVV10 with PAW at 450 eV, in the DFT code. The learned potential PET-MAD searched for the face's reconstruction and the film's placing, and DFT relaxed the lowest that it found, with the ceramic's lower half held and the film's outer layers rigid. There is no dipole correction. Each material's crystal and surface energy, and an insulator's band edges, were calculated once beforehand, and aren't among this design's timed runs.", "check_against_measurements": {"summary": "The work of adhesion was compared with published wetting, mostly read at second hand (Harding 1970, Ogino 1973, Li 1992, Gladkikh 2015, and others). Nearly all is of liquid drops, whose works were divided by 0.78, the median ratio of the liquids' measured tensions to the calculated surface energies. On 46 pairs, changes were 0.73 J/m² off, against 0.84 for predicting none, but changes of substrate alone were no better than predicting none, and Fe, Co and Ni on silica came out about 1 J/m² too low. So the least change is supported only for a change of metal. A single contact angle, fitted to all pairs, does better, at 0.60. Pairs that reacted in the laboratory were left out, though some are allowed here, such as Ti on MgO. The angle was not scored, and the height and the barrier are unchecked. Three pairs that were found later, on Y₂O₃ and BaTiO₃, were missed by 0.4 to 0.6 J/m², and leave those figures nearly as they are. Only 16 of the listed crystals were compared, so the rest are unchecked, as are films of Sb, Bi and compounds.", "properties": {"work of adhesion": {"bar": "missed, with an error in a change of 0.73 J/m² where at most 0.45 was allowed, and 73% of signs right where 80% were needed", "least_change_taken_as_resolved": "0.8 J/m²"}}, "failed": {"a work of adhesion's change between two substrates": "an error in a change of 0.68 J/m², against a bar of 0.45 and 0.60 for predicting no change"}}, "warnings": ["A barrier below about 1 eV may be no barrier at all, since r²SCAN's Fermi level stops near its own conduction edge, which lies up to 0.8 eV below HSE06's.", "There is no Hubbard U, and no spin unless the metal is a magnet, so electrons that pass to the oxide's cations are poorly described."], "work_of_adhesion_J_per_m2": 0.67, "work_to_part_J_per_m2": 0.67, "work_to_part_before_sides_relax_J_per_m2": 1.0, "work_to_part_by_PET_MAD_J_per_m2": 0.4, "given_back_as_sides_relax_J_per_m2": {"film": 0.09, "ceramic": 0.24}, "contact_angle_degrees": 82, "metal_surface_energy_J_per_m2": 0.59, "ceramic_surface_energy_mean_of_both_faces_J_per_m2": 1.35, "first_layer_above_highest_ceramic_atom_angstrom": 1.95, "first_layer_to_nearest_ceramic_atom": {"Sn–O": {"least_angstrom": 2.11, "mean_angstrom": 3.03, "film_atoms": 8, "film_atoms_near_the_least": 2, "near_means_within_angstrom": 0.35}, "Sn–Ti": {"least_angstrom": 2.97, "mean_angstrom": 3.8, "film_atoms": 8, "film_atoms_near_the_least": 1, "near_means_within_angstrom": 0.35}}, "in_the_top_angstrom_of_a_cell_of_the_bare_face": "2 O and 1 Ti", "area_angstrom2": 71.3, "film_principal_strains": [0.0175, -0.0539], "angle_as_laid_between_film_shortest_in_plane_bond_and_face_shortest_repeat_degrees": 4.4, "k_mesh": [3, 3, 1], "electron_barrier_with_HSE06_edges_eV": 0.03, "ceramic_HSE06_gap_on_its_mesh_eV": 3.67, "barrier_range_over_the_middle_atoms_eV": 0.62, "barrier_definition": "The bulk's HSE06 conduction edge, lined up on the electrostatic potential at the slab's middle atoms, less the slab's r²SCAN+rVV10 Fermi level. The range is the span of those atoms' line-ups. That span is between single sites of a thin, relaxed slab, and isn't the mean's error. In 173 test designs the innermost atoms alone moved the mean by at most about 0.25 eV.", "bulk_HSE06_and_r2SCAN_edges_seconds_on_16_CPUs": 140, "structure_relaxed_by_PET_MAD": {"cell_angstrom": [[3.776, 7.551, 0.0], [-7.551, 3.776, 0.0], [0.0, 0.0, 31.04]], "elements": ["O", "O", "O", "O", "O", "Ti", "Ti", "Ti", "Ti", "Ti", "O", "O", "O", "O", "O", "O", "O", "O", "O", "O", "Ti", "Ti", "Ti", "Ti", "Ti", "O", "O", "O", "O", "O", "O", "O", "O", "O", "O", "Ti", "Ti", "Ti", "Ti", "Ti", "O", "O", "O", "O", "O", "O", "O", "O", "O", "O", "Ti", "Ti", "Ti", "Ti", "Ti", "O", "O", "O", "O", "O", "Sn", "Sn", "Sn", "Sn", "Sn", "Sn", "Sn", "Sn", "Sn", "Sn", "Sn", "Sn", "Sn", "Sn", "Sn", "Sn", "Sn", "Sn", "Sn", "Sn", "Sn", "Sn", "Sn", "Sn", "Sn", "Sn", "Sn", "Sn", "Sn", "Sn", "Sn", "Sn"], "positions_angstrom": [[-3.775, 5.462, 5.5], [-3.775, 9.238, 5.5], [0.001, 1.686, 5.5], [0.001, 5.462, 5.5], [0.001, 9.238, 5.5], [-3.775, 3.813, 6.056], [-3.775, 7.588, 6.056], [0.001, 0.037, 6.056], [0.001, 3.813, 6.056], [0.001, 7.588, 6.056], [-1.887, 3.582, 6.418], [-1.887, 7.357, 6.418], [-5.663, 3.582, 6.418], [-5.663, 7.357, 6.418], [1.888, 7.357, 6.418], [-3.775, 3.867, 7.98], [-3.775, 7.643, 7.98], [0.0, 0.092, 7.98], [0.0, 3.867, 7.98], [0.0, 7.643, 7.98], [-1.887, 3.743, 8.373], [-1.887, 7.518, 8.373], [-5.662, 3.743, 8.373], [-5.662, 7.518, 8.373], [1.889, 7.518, 8.373], [-1.888, 5.664, 8.784], [-1.888, 9.439, 8.784], [-5.664, 5.664, 8.784], [1.888, 5.664, 8.784], [-1.888, 1.888, 8.784], [-1.859, 3.768, 10.385], [-1.807, 7.564, 10.391], [-5.695, 3.78, 10.374], [1.844, 3.76, 10.38], [1.822, 7.542, 10.389], [-1.81, 5.642, 10.738], [-1.853, 9.417, 10.745], [-5.682, 5.64, 10.742], [1.844, 5.636, 10.757], [-1.953, 1.855, 10.736], [-3.772, 5.77, 11.118], [-3.751, 9.438, 11.196], [-0.056, 1.817, 11.189], [0.018, 5.617, 11.151], [-3.785, 2.08, 11.164], [-1.863, 5.613, 12.708], [-1.824, 9.446, 12.81], [-5.675, 5.585, 12.723], [1.888, 5.51, 12.742], [-1.992, 1.733, 12.809], [-3.754, 5.834, 12.988], [-3.772, 9.349, 13.064], [-0.047, 1.693, 13.06], [-0.003, 5.179, 13.197], [-3.774, 2.367, 13.135], [-3.73, 4.032, 13.657], [-3.735, 7.57, 13.621], [-3.83, 11.202, 13.811], [-0.05, 3.411, 13.712], [0.029, 6.138, 14.634], [-0.297, 9.334, 16.125], [-3.067, 8.436, 16.817], [-5.029, 14.129, 16.552], [-2.146, 14.988, 16.861], [-1.416, 12.064, 16.832], [-4.114, 11.207, 16.02], [1.424, 13.114, 16.891], [-6.921, 10.297, 16.589], [0.197, 12.568, 19.656], [-2.651, 11.672, 19.534], [-0.737, 6.02, 19.604], [-5.441, 10.726, 19.682], [0.721, 9.599, 19.084], [-2.081, 8.731, 19.681], [-4.028, 14.355, 19.562], [-1.145, 15.298, 19.656], [-0.206, 9.345, 22.607], [-3.038, 8.401, 22.607], [-4.925, 14.064, 22.607], [-2.094, 15.008, 22.607], [-1.858, 11.941, 22.607], [-4.689, 10.997, 22.607], [0.974, 12.885, 22.607], [-7.521, 10.053, 22.607], [0.266, 12.649, 25.54], [-2.566, 11.705, 25.54], [-0.678, 6.041, 25.54], [-5.397, 10.761, 25.54], [0.502, 9.581, 25.54], [-2.33, 8.637, 25.54], [-4.218, 14.301, 25.54], [-1.386, 15.244, 25.54]]}, "structure_relaxed_by_DFT": {"cell_angstrom": [[3.776, 7.551, 0.0], [-7.551, 3.776, 0.0], [0.0, 0.0, 31.04]], "elements": ["O", "O", "O", "O", "O", "Ti", "Ti", "Ti", "Ti", "Ti", "O", "O", "O", "O", "O", "O", "O", "O", "O", "O", "Ti", "Ti", "Ti", "Ti", "Ti", "O", "O", "O", "O", "O", "O", "O", "O", "O", "O", "Ti", "Ti", "Ti", "Ti", "Ti", "O", "O", "O", "O", "O", "O", "O", "O", "O", "O", "Ti", "Ti", "Ti", "Ti", "Ti", "O", "O", "O", "O", "O", "Sn", "Sn", "Sn", "Sn", "Sn", "Sn", "Sn", "Sn", "Sn", "Sn", "Sn", "Sn", "Sn", "Sn", "Sn", "Sn", "Sn", "Sn", "Sn", "Sn", "Sn", "Sn", "Sn", "Sn", "Sn", "Sn", "Sn", "Sn", "Sn", "Sn", "Sn", "Sn"], "positions_angstrom": [[-3.775, 5.462, 5.5], [-3.775, 9.238, 5.5], [0.001, 1.686, 5.5], [0.001, 5.462, 5.5], [0.001, 9.238, 5.5], [-3.775, 3.813, 6.056], [-3.775, 7.588, 6.056], [0.001, 0.037, 6.056], [0.001, 3.813, 6.056], [0.001, 7.588, 6.056], [-1.887, 3.582, 6.418], [-1.887, 7.357, 6.418], [-5.663, 3.582, 6.418], [-5.663, 7.357, 6.418], [1.888, 7.357, 6.418], [-3.775, 3.867, 7.98], [-3.775, 7.643, 7.98], [0.0, 0.092, 7.98], [0.0, 3.867, 7.98], [0.0, 7.643, 7.98], [-1.887, 3.743, 8.373], [-1.887, 7.518, 8.373], [-5.662, 3.743, 8.373], [-5.662, 7.518, 8.373], [1.889, 7.518, 8.373], [-1.888, 5.664, 8.784], [-1.888, 9.439, 8.784], [-5.664, 5.664, 8.784], [1.888, 5.664, 8.784], [-1.888, 1.888, 8.784], [-1.868, 3.765, 10.371], [-1.817, 7.557, 10.371], [-5.671, 3.776, 10.364], [1.858, 3.761, 10.36], [1.855, 7.538, 10.373], [-1.812, 5.659, 10.755], [-1.844, 9.432, 10.759], [-5.675, 5.657, 10.754], [1.855, 5.651, 10.77], [-1.94, 1.87, 10.754], [-3.77, 5.755, 11.142], [-3.747, 9.429, 11.211], [-0.036, 1.827, 11.204], [0.022, 5.614, 11.171], [-3.778, 2.005, 11.162], [-1.866, 5.604, 12.714], [-1.828, 9.466, 12.812], [-5.669, 5.616, 12.738], [1.898, 5.507, 12.75], [-1.965, 1.782, 12.796], [-3.746, 5.833, 13.008], [-3.77, 9.353, 13.076], [-0.025, 1.726, 13.076], [-0.0, 5.201, 13.196], [-3.769, 2.367, 13.142], [-3.741, 4.027, 13.672], [-3.717, 7.57, 13.633], [-3.824, 11.226, 13.779], [-0.046, 3.442, 13.756], [0.023, 6.232, 14.578], [-0.144, 9.298, 16.043], [-2.884, 8.421, 16.657], [-4.86, 14.14, 16.597], [-1.973, 15.013, 16.778], [-1.35, 12.035, 16.747], [-4.078, 11.199, 15.984], [1.496, 13.076, 16.88], [-6.857, 10.256, 16.564], [0.109, 12.543, 19.583], [-2.732, 11.636, 19.427], [-0.832, 5.977, 19.585], [-5.541, 10.713, 19.639], [0.638, 9.577, 19.051], [-2.217, 8.687, 19.549], [-4.114, 14.304, 19.562], [-1.266, 15.277, 19.609], [-0.21, 9.346, 22.487], [-3.042, 8.402, 22.487], [-4.93, 14.066, 22.487], [-2.098, 15.01, 22.487], [-1.862, 11.942, 22.487], [-4.694, 10.998, 22.487], [0.97, 12.886, 22.487], [-7.526, 10.054, 22.487], [0.262, 12.65, 25.421], [-2.57, 11.706, 25.421], [-0.682, 6.043, 25.421], [-5.402, 10.762, 25.421], [0.498, 9.582, 25.421], [-2.334, 8.639, 25.421], [-4.222, 14.302, 25.421], [-1.39, 15.246, 25.421]]}, "run_times": ["search of a film's placings with PET-MAD (92 atoms): 68 s on 16 vCPUs (Intel Xeon).", "r²SCAN+rVV10 relaxation of a slab, 5 runs (32 to 92 atoms): 39 to 234 s each on 16 vCPUs (AMD EPYC).", "r²SCAN+rVV10 levels of a slab (92 atoms): 55 s on 16 vCPUs (AMD EPYC)."]}